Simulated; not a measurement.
{"material": "amorphous SiO₂/largely crystalline HfO₂ with an oxide layer of 50% Bi and 50% Sc, at 3.6×10¹⁴ cations/cm²", "family": "thinner and thicker dipole layers between amorphous silica and largely crystalline hafnia", "design": {"dopant": "Sc", "codopant": "Bi", "share": 50, "cations": 4}, "added_cations_1e14_per_cm2": {"Bi": 1.81, "Sc": 1.81}, "method": "Learned potentials made this structure. NEP89 quenched the two films, and PET-MAD relaxed them, and then, with every mass set to 25 u, melted the middle of the stack at 5000 K, held it at 3200 K for 4.5 ps, cooled it to 1400 K in 9 ps and then to 100 K, and relaxed it. r²SCAN at 500 eV (PAW, Γ point, dipole correction) then relaxed it for up to 12 steps, towards 0.12 eV/Å. Atoms tagged 0 stayed where the potentials put them, and those tagged 2 moved as one body. The undoped stacks' and crystalline oxides' values were calculated beforehand in the DFT code, with the same PAW files. A threshold shift is the vacuum step of a blank, which is the same stack with a layer of HfO₂, less this stack's. The blank's layer has as many cations as this one. What HSE06 adds to the blank is taken from a blank with eight. No cell was tested for whether bonds still join the silica to the hafnia.", "check_against_measurements": "At this dose the method failed its check. With La, Al and Y, mean shifts from the blank were 0.165 V off, where predicting no shift gives 0.166, though the three came out in the measured order. From the stack with no layer, which wasn't the check's zero, they were 0.05 V off. The measured values were interpolated or scaled from other doses, and the other elements and quantities are unchecked at this one. No measured shift was compared for Bi. Measured with Sc alone, in other stacks: −0.05 V for a whole film of its oxide, with fixed charge taken out (Adachi et al., ECS Transactions 11(4), 157, 2007).", "limits": "There is no silicon channel, gate metal or fixed charge, and the layer was put at the interface by hand. The potentials have no explicit long-range electrostatics. PET-MAD's energies favour large dipoles more than r²SCAN's do, so it probably exaggerates differences between layers. The slab's free faces can set its gap. The melt's height is fixed by an assumed volume for each oxide, which the added thickness mostly repeats.", "note": "This is one small glass. Its step scatters from glass to glass by 0.6 to 1.2 V, depending on the layer, so only the mean of many is a prediction. A state's shares are as the DFT code divides it among the atoms, and another division would give other shares.", "zero_of_the_shifts": "The blank only adds HfO₂ to HfO₂, which should shift nothing, yet its vacuum step lies 0.21 ± 0.05 V from that of the stack with no layer, for an unknown cause. So the zero of these shifts is unsure by about that much, and those from the blank were mostly more negative than the measured ones.", "threshold_shift_of_all_cells_V": {"mean": -0.332, "standard_error": 0.062, "cells": 126, "mean_from_the_stack_with_no_layer": -0.119}, "r2SCAN": {"vacuum_step_hafnia_less_silica_eV": -1.138, "slab_gap_eV": 4.28, "highest_filled_state_shares": {"Si": 0.01, "O": 0.82, "Hf": 0.01, "Bi": 0.14, "Sc": 0.02}, "lowest_empty_state_shares": {"Si": 0.02, "O": 0.43, "Hf": 0.05, "Bi": 0.47, "Sc": 0.03}, "threshold_shift_V": -0.574, "largest_force_left_eV_per_angstrom": 0.055, "dopants": {"Bi": {"effective_coordination_number": 2.63, "oxygen_bond_angstrom": 2.099, "share_of_its_oxygens_on_Si": 0.2, "share_of_its_oxygens_on_Hf": 0.4}, "Sc": {"effective_coordination_number": 4.69, "oxygen_bond_angstrom": 2.047, "share_of_its_oxygens_on_Si": 0.11, "share_of_its_oxygens_on_Hf": 0.78}}, "Si_O_Si_bridges": 44, "oxygens_on_one_Si": 8, "O_O_bonds": 0}, "structure_from_the_learned_potentials": {"cell_angstrom": [10.5, 10.5, 29.0], "elements": "Si O Si O O O O Si Si Si O Si Si O O O O O Si O O O Si Si O O Si O O Si Si O Si O O O O O Si O O Si O O O O O Si Si O O O O Si Si O O O O O O Si Si O O O O Si O Si O O O Hf Hf O Hf Hf O Hf Hf O O O O O O O O O Hf Hf Hf O O O O O O O Hf Hf Hf Hf O O O O Hf O O O Hf O O Hf O O O O O Hf O O O O O Hf O O O O Hf O Hf Hf Hf Hf O O O O O Hf O Bi O O Sc Sc O Bi O O", "tags": "1111100100001101100111010101011000010011100001010010110000011100101110112221112112112111112221111212111212121111121222121121221211121111121112211111111111", "positions_angstrom": [[6.66, 6.652, 10.197], [6.194, 7.741, 13.202], [0.379, 3.743, 10.814], [2.632, 0.918, 13.022], [7.322, 0.575, 10.213], [4.228, 0.771, 6.419], [3.615, 0.023, 8.773], [0.78, 6.595, 10.458], [8.544, 1.323, 6.534], [1.654, 8.799, 7.039], [7.317, 7.693, 6.516], [6.32, 3.353, 6.571], [7.393, 2.785, 13.734], [6.788, 3.672, 10.344], [10.498, 6.438, 8.96], [7.724, 5.878, 11.139], [0.186, 7.944, 11.16], [3.289, 8.769, 6.87], [4.272, 9.977, 7.388], [6.797, 8.188, 10.608], [2.311, 4.731, 17.232], [7.476, 6.192, 15.506], [1.027, 1.058, 6.25], [5.537, 3.011, 9.596], [3.034, 5.487, 8.436], [5.14, 1.719, 10.544], [7.544, 6.204, 7.158], [2.445, 6.493, 10.552], [8.376, 9.32, 8.399], [6.287, 0.913, 11.377], [7.957, 4.277, 11.264], [3.107, 3.1, 7.545], [0.102, 6.146, 7.38], [7.594, 2.522, 5.986], [7.888, 10.376, 6.119], [9.273, 3.547, 10.635], [9.104, 5.886, 6.851], [1.35, 9.315, 8.58], [1.395, 1.019, 11.985], [9.756, 10.306, 10.278], [0.412, 5.279, 11.356], [2.081, 4.222, 8.08], [1.308, 1.248, 7.856], [0.946, 4.78, 7.073], [2.177, 1.953, 5.472], [0.879, 2.586, 11.872], [8.712, 1.345, 8.179], [6.898, 8.748, 12.125], [7.343, 9.203, 7.119], [6.665, 4.953, 6.578], [2.594, 3.264, 14.848], [1.139, 9.95, 5.992], [5.89, 10.034, 12.108], [3.689, 5.561, 9.932], [8.544, 0.18, 9.303], [5.803, 9.532, 7.511], [6.145, 2.661, 8.049], [0.892, 7.412, 6.73], [7.179, 6.339, 8.737], [7.787, 4.088, 12.852], [1.29, 3.697, 9.45], [9.937, 9.333, 11.575], [2.012, 0.276, 8.967], [4.918, 3.121, 5.734], [3.722, 4.971, 12.544], [10.025, 1.533, 5.89], [1.846, 0.711, 10.471], [8.752, 7.223, 15.741], [4.271, 3.996, 9.896], [3.613, 2.255, 6.245], [5.039, 6.389, 10.358], [8.5, 9.068, 12.322], [2.079, 9.702, 21.679], [9.085, 8.031, 22.81], [0.346, 5.594, 21.201], [0.319, 6.316, 19.124], [9.095, 2.687, 20.577], [5.971, 8.085, 15.293], [9.095, 4.605, 21.707], [5.533, 8.083, 19.158], [7.008, 5.549, 17.388], [7.336, 6.786, 22.937], [2.086, 7.269, 17.207], [7.355, 3.676, 20.186], [5.584, 1.639, 22.384], [3.835, 9.088, 19.567], [2.162, 9.961, 17.951], [4.452, 6.677, 15.074], [2.058, 1.998, 18.618], [3.892, 1.762, 16.731], [3.826, 0.303, 22.216], [7.328, 0.303, 22.228], [5.583, 8.039, 22.803], [7.31, 1.242, 16.67], [3.846, 3.723, 20.173], [8.668, 2.366, 14.589], [8.918, 6.905, 17.412], [3.838, 9.225, 23.52], [7.992, 8.608, 15.435], [9.086, 1.635, 22.4], [0.385, 0.383, 18.462], [9.131, 2.402, 16.523], [3.859, 0.511, 18.451], [3.846, 5.598, 21.2], [3.864, 6.503, 19.158], [2.085, 1.639, 22.382], [7.223, 6.261, 19.266], [2.074, 7.132, 21.003], [5.784, 2.625, 16.722], [3.832, 1.188, 20.389], [0.397, 8.956, 19.486], [7.367, 8.919, 19.504], [2.091, 2.731, 20.587], [5.596, 4.612, 21.697], [0.431, 1.348, 16.583], [0.325, 0.301, 22.227], [5.576, 7.131, 20.997], [3.836, 6.784, 22.94], [6.046, 3.013, 14.665], [0.331, 9.221, 23.528], [9.144, 1.841, 18.599], [7.396, 0.331, 18.491], [7.325, 9.224, 23.528], [0.004, 3.939, 16.669], [2.095, 4.609, 21.698], [0.336, 6.78, 22.946], [7.386, 1.116, 20.401], [7.351, 5.595, 21.199], [0.333, 3.693, 20.177], [9.147, 9.828, 17.992], [7.685, 3.742, 17.105], [5.585, 9.704, 21.668], [1.955, 2.829, 16.65], [10.257, 6.77, 15.399], [0.56, 5.856, 17.115], [9.139, 8.019, 19.129], [5.588, 2.737, 20.611], [2.082, 8.034, 22.808], [5.666, 1.963, 18.674], [5.247, 4.568, 17.18], [0.353, 1.12, 20.394], [9.089, 7.128, 21.002], [9.079, 9.698, 21.682], [2.18, 8.052, 19.079], [4.756, 9.584, 15.07], [2.725, 9.663, 14.47], [2.933, 8.245, 13.055], [6.945, 1.751, 12.568], [3.82, 6.062, 17.03], [4.183, 6.778, 13.089], [0.368, 10.328, 12.492], [3.927, 3.06, 13.32], [5.582, 9.946, 18.034], [5.686, 7.302, 17.268]]}, "structure_after_r2SCAN": {"cell_angstrom": [10.5, 10.5, 29.0], "elements": "Si O Si O O O O Si Si Si O Si Si O O O O O Si O O O Si Si O O Si O O Si Si O Si O O O O O Si O O Si O O O O O Si Si O O O O Si Si O O O O O O Si Si O O O O Si O Si O O O Hf Hf O Hf Hf O Hf Hf O O O O O O O O O Hf Hf Hf O O O O O O O Hf Hf Hf Hf O O O O Hf O O O Hf O O Hf O O O O O Hf O O O O O Hf O O O O Hf O Hf Hf Hf Hf O O O O O Hf O Bi O O Sc Sc O Bi O O", "tags": "1111100100001101100111010101011000010011100001010010110000011100101110112221112112112111112221111212111212121111121222121121221211121111121112211111111111", "positions_angstrom": [[6.646, 6.736, 10.166], [6.224, 7.846, 13.143], [0.38, 3.798, 10.801], [2.618, 1.032, 13.034], [7.368, 0.63, 10.242], [4.228, 0.771, 6.419], [3.615, 0.023, 8.773], [0.792, 6.635, 10.445], [8.544, 1.323, 6.534], [1.654, 8.799, 7.039], [7.317, 7.693, 6.516], [6.32, 3.353, 6.571], [7.443, 2.942, 13.697], [6.801, 3.785, 10.292], [10.498, 6.438, 8.96], [7.732, 6.006, 11.116], [0.208, 7.985, 11.146], [3.289, 8.769, 6.87], [4.272, 9.977, 7.388], [6.761, 8.287, 10.54], [2.438, 5.117, 17.133], [7.632, 6.517, 15.454], [1.027, 1.058, 6.25], [5.556, 3.069, 9.588], [3.034, 5.487, 8.436], [5.19, 1.794, 10.562], [7.544, 6.204, 7.158], [2.45, 6.562, 10.515], [8.376, 9.32, 8.399], [6.338, 1.006, 11.396], [7.969, 4.403, 11.201], [3.107, 3.1, 7.545], [0.102, 6.146, 7.38], [7.594, 2.522, 5.986], [7.888, 10.376, 6.119], [9.276, 3.664, 10.578], [9.104, 5.886, 6.851], [1.35, 9.315, 8.58], [1.398, 1.078, 11.974], [9.793, 10.331, 10.238], [0.456, 5.324, 11.365], [2.081, 4.222, 8.08], [1.308, 1.248, 7.856], [0.946, 4.78, 7.073], [2.177, 1.953, 5.472], [0.845, 2.627, 11.846], [8.712, 1.345, 8.179], [6.918, 8.836, 12.054], [7.343, 9.203, 7.119], [6.665, 4.953, 6.578], [2.667, 3.549, 14.748], [1.139, 9.95, 5.992], [5.929, 10.127, 12.108], [3.689, 5.595, 9.942], [8.544, 0.18, 9.303], [5.803, 9.532, 7.511], [6.145, 2.661, 8.049], [0.892, 7.412, 6.73], [7.179, 6.339, 8.737], [7.794, 4.223, 12.783], [1.302, 3.715, 9.452], [9.971, 9.378, 11.546], [2.012, 0.276, 8.967], [4.918, 3.121, 5.734], [3.812, 5.104, 12.426], [10.025, 1.533, 5.89], [1.863, 0.744, 10.467], [8.878, 7.591, 15.653], [4.281, 4.033, 9.9], [3.613, 2.255, 6.245], [5.036, 6.46, 10.294], [8.519, 9.115, 12.258], [2.242, 10.132, 21.621], [9.248, 8.46, 22.751], [0.509, 6.024, 21.143], [0.468, 6.737, 19.044], [9.258, 3.113, 20.523], [6.06, 8.349, 15.203], [9.257, 5.034, 21.648], [5.681, 8.499, 19.088], [7.168, 5.937, 17.348], [7.498, 7.215, 22.879], [2.231, 7.67, 17.133], [7.516, 4.108, 20.123], [5.746, 2.068, 22.325], [3.98, 9.499, 19.518], [2.309, 10.368, 17.897], [4.56, 6.907, 15.044], [2.2, 2.41, 18.565], [4.028, 2.165, 16.691], [3.989, 0.733, 22.158], [7.49, 0.732, 22.17], [5.745, 8.469, 22.744], [7.441, 1.64, 16.648], [4.007, 4.15, 20.119], [8.748, 2.612, 14.546], [9.061, 7.322, 17.33], [4.0, 9.655, 23.461], [8.065, 8.94, 15.318], [9.248, 2.064, 22.341], [0.531, 0.794, 18.416], [9.266, 2.796, 16.46], [4.005, 0.921, 18.407], [4.008, 6.027, 21.141], [4.015, 6.917, 19.104], [2.247, 2.068, 22.323], [7.405, 6.687, 19.206], [2.237, 7.561, 20.944], [5.916, 3.026, 16.685], [3.981, 1.614, 20.335], [0.548, 9.376, 19.441], [7.516, 9.334, 19.454], [2.252, 3.157, 20.537], [5.759, 5.041, 21.638], [0.568, 1.74, 16.534], [0.487, 0.73, 22.168], [5.739, 7.56, 20.939], [3.998, 7.213, 22.882], [6.091, 3.225, 14.602], [0.494, 9.65, 23.47], [9.298, 2.258, 18.54], [7.54, 0.742, 18.454], [7.488, 9.653, 23.47], [0.13, 4.343, 16.589], [2.258, 5.038, 21.64], [0.499, 7.209, 22.888], [7.544, 1.553, 20.352], [7.513, 6.025, 21.141], [0.494, 4.126, 20.121], [9.294, 10.239, 17.939], [7.824, 4.132, 17.03], [5.747, 10.133, 21.609], [2.077, 3.204, 16.585], [10.394, 7.161, 15.314], [0.699, 6.262, 17.034], [9.289, 8.433, 19.061], [5.751, 3.163, 20.564], [2.244, 8.464, 22.75], [5.808, 2.361, 18.635], [5.405, 4.955, 17.153], [0.506, 1.552, 20.34], [9.251, 7.557, 20.943], [9.242, 10.128, 21.624], [2.324, 8.466, 19.009], [4.787, 9.798, 15.005], [2.742, 9.794, 14.479], [2.979, 8.384, 13.053], [7.004, 1.841, 12.585], [3.961, 6.417, 16.998], [4.223, 6.921, 13.07], [0.381, 10.377, 12.475], [3.971, 3.196, 13.234], [5.725, 10.351, 17.99], [5.828, 7.678, 17.2]]}, "run_times": ["melt and quench of 2 cells with the learned potential PET-MAD, 64 runs (154 atoms): 2,175 to 4,203 s each on 4 vCPUs (AMD EPYC, Intel Xeon).", "r²SCAN relaxation, 128 runs (154 atoms): 75 to 1,168 s each on 16 vCPUs (AMD EPYC, Intel Xeon).", "HSE06 single point, 4 runs (154 atoms): 345 to 671 s each on 16 vCPUs (AMD EPYC, Intel Xeon)."]}